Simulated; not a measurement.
{"molecule": "Hf(NMe2)2(OH)", "what": "How bis(dimethylamido)(hydroxo)hafnium ionises, takes up an electron and breaks into ions, in the gas", "formula": "C4H13HfN2O", "ligands": {"NMe2": "dimethylamido", "OH": "hydroxo"}, "about": "Each species is calculated as one molecule in vacuum, in its lowest form found. Molecules are chosen to fill series, and some have never been made.", "series": ["The ions of M(NMe2)2(OH), in the gas", "The ions of Hf(OH)X2, in the gas", "The ions of Hf(NMe2)2X, in the gas", "The ions of Hf(NMe2)ₙ(OH), in the gas", "The ions of Hf(NMe2)₃₋ₙ(OH)ₙ, in the gas", "The ions of Hf(NMe2)2(OH)ₙ, in the gas", "Ions by the loss of NMe2 from M(NMe2)2(OH), in the gas", "Ions by the loss of X from Hf(OH)X2, in the gas", "Ions by the loss of NMe2 from Hf(NMe2)2X, in the gas", "Ions by the loss of NMe2 from Hf(NMe2)ₙ(OH), in the gas", "Ions by the loss of NMe2 from Hf(NMe2)₃₋ₙ(OH)ₙ, in the gas", "Ions by the loss of NMe2 from Hf(NMe2)2(OH)ₙ, in the gas", "Ions by the loss of OH from M(NMe2)2(OH), in the gas", "Ions by the loss of OH from Hf(OH)X2, in the gas", "Ions by the loss of X from Hf(NMe2)2X, in the gas", "Ions by the loss of OH from Hf(NMe2)ₙ(OH), in the gas", "Ions by the loss of OH from Hf(NMe2)₃₋ₙ(OH)ₙ, in the gas"], "method": {"program": "PySCF 2.15.1, with density fitting. Our own code converges most of its orbitals, by direct minimisation, moves the atoms, and does some of its sums in a faster order.", "structures": "Relaxed in ωB97X-D3(BJ) and def2-TZVP (def2-SVP on C and H past 12 atoms), with core potentials beyond Kr, and with diffuse s and p functions for an anion. Differences of its forces gave the harmonic vibrations. Hirshfeld's charges and spins rest on spherical, spin-restricted Hartree–Fock atoms in their ground configurations, with fractional fillings.", "search": "A neutral's shapes, conformers and spins were searched with the learned potential OrbMol-v2, and then with DFT. Each ion was relaxed in its likely spins, first in def2-SVP, from the neutral's structure, from forms that the potential proposed and, with up to 8 atoms, from stretched and bent ones. NMe2⁺ also started with a hydrogen moved on to the radical's N, O or S. An ion is given in the lowest form that any start reached, even if its bonds changed. Other isomers weren't searched for, and may lie lower.", "energies": "Differences of single points on those structures, with all electrons and scalar relativity (X2C), in x2c-TZVPPall with diffuse s, p and d functions (on H, x2c-TZVPall with a diffuse s). Each electronic state is the lowest found in ωB97X-D3(BJ), and the other methods start from it. Open shells are unrestricted, and so is a singlet where that was found to lower it. The main method is ωB97M-V, whose VV10 term is added after convergence, and B2GP-PLYP is a double hybrid. Each species has the spin that is lowest in ωB97M-V, unless all three other functionals put another lower. PBE0, and r²SCAN more so, tend to spread a hole or an extra electron too widely, which makes such ions too stable. An anion counts only if it holds its electron, in ωB97M-V and at its own structure, since the energy of one that doesn't depends on the basis.", "shared_terms": "Every method's value includes the same spin–orbit shift, from two-component X2C with Boettger's screening, in a split-valence basis, with 30% exact and 70% non-collinear Slater exchange, whose spin part is scaled where a transition metal's spin would otherwise change. In tests that scaling itself lowered a state by up to 0.14 eV (2% of an ionisation energy), and which states had it isn't recorded. The shift can also miss much of a degenerate level's lowering, which matters most in small radicals of heavy metals. Adiabatic values and thresholds are for 0 K, with the same unscaled zero-point energies. Vertical ones have none. An affinity is positive where the anion lies below the neutral.", "neutrals_whose_search_was_refined_in_PBE0-D3(BJ)_in_dft": ["Hf(NMe2)2(OH)", "NMe2", "Hf(NMe2)2", "OH"]}, "checks_against_measurements": ["On 24 measured vertical ionisation energies of transition metals' compounds (d⁰ and d¹⁰ halides and oxides, metallocenes and two carbonyls), ωB97M-V is off by a mean of 0.22 eV (2.3%), which passes the limit of 5% that was set beforehand, as do its trends. It had no case like this one, so this counts as unchecked.", "On 23 measured adiabatic ionisation energies of transition metals' compounds (small oxides, carbonyls, Cp compounds and three monofluorides), ωB97M-V is off by a mean of 0.22 eV (2.9%), which passes the limit of 5% that was set beforehand, as do its trends. It had no case like this one, so this counts as unchecked.", "On 36 measured adiabatic electron affinities of transition metals' compounds (mostly oxides and carbonyls, with only two halides), ωB97M-V is off by a mean of 0.20 eV (9.8%), which passes the limit of 12% that was set beforehand, as do its trends. It had no case like this one, so this counts as unchecked.", "On 14 measured vertical detachment energies (two thirds of them of metal halides' closed-shell anions), ωB97M-V is off by a mean of 0.13 eV (2.7%), but that is too few to judge. It gave no value for 1 more. Its mean signed error is -2.0%, and its largest is 0.22 eV. Its differences between related molecules are 17% off, and 5 of the 5 that are clearly not zero have the right sign. The other methods' mean errors are PBE0-D3(BJ) 11.1% on 14, r²SCAN-D4 15.0% on 14, B2GP-PLYP-D3(BJ) 5.4% on 14, CCSD(T) 1.2% on 14.", "On 16 measured thresholds of dissociative ionisation (of halomethanes, three hydrides and three carbonyls), ωB97M-V is off by a mean of 0.25 eV (2.1%), which passes the limit of 3% that was set beforehand, as do its trends. It had no case like this one, so this counts as unchecked.", "Vertical affinities and the other thresholds have no check of their own."], "check_of_the_search": "120 of these molecules, of up to 25 atoms, were drawn at random and calculated again from other starts, with twice the search. Of 63 main-group ones, 59 kept their ionisation energies and adiabatic affinity within 0.05 eV (about 0.5% of an ionisation energy), and in 1 a value changed by over 0.2 eV or only one search found the ion. Of 57 with a transition metal, 54 kept their ionisation energies and adiabatic affinity within 0.05 eV (about 0.5% of an ionisation energy), and in none a value changed by over 0.2 eV or only one search found the ion.", "check_in_a_second_code": "Psi4 1.11 repeated ωB97M-V's single points for 56 small molecules drawn at random, from its own first guess and with no search for the electronic state. Of 99 adiabatic ionisation energies and affinities, 88 agree within 0.02 eV (about 0.2% of an ionisation energy, or 1% of an affinity), and 9 differ by over 0.1 eV. In 8 of those Psi4's total energies are the higher, as they would be if it stopped in a higher state. The median difference is 0.3 meV. ", "ionisation": {"vertical_ionisation_energy": {"eV": {"ωB97M-V": 5.77, "PBE0-D3(BJ)": 5.81, "r²SCAN-D4": 5.87, "B2GP-PLYP-D3(BJ)": 5.72}, "agreement": "They agree on its sign, and span 0.15 eV (3% of ωB97M-V's).", "of_which_eV": {"spin–orbit": 0.0}}, "adiabatic_ionisation_energy": {"eV": {"ωB97M-V": 5.55, "PBE0-D3(BJ)": 5.57, "r²SCAN-D4": 5.59, "B2GP-PLYP-D3(BJ)": 5.51}, "agreement": "They agree on its sign, and span 0.08 eV (1% of ωB97M-V's).", "of_which_eV": {"zero-point": 0.07, "spin–orbit": -0.04}}, "the_ion's_relaxation_from_the_neutral's_structure_in_ωB97M-V_eV": -0.25, "the_orbital_that_is_emptied_in_ωB97M-V": {"percent_on": {"Hf 5d": 58, "Hf 6s": 37}, "rms_radius_Å": 1.8, "without_that_electron_it_is_a": "singlet"}}, "attachment": {"vertical_electron_affinity": {"eV": {"ωB97M-V": 0.09, "PBE0-D3(BJ)": 0.09, "r²SCAN-D4": 0.05, "B2GP-PLYP-D3(BJ)": 0.21}, "agreement": "They leave its sign open, as one is within 0.05 eV of zero, and span 0.16 eV (178% of ωB97M-V's).", "of_which_eV": {"spin–orbit": 0.0}}, "adiabatic_electron_affinity": {"eV": {"ωB97M-V": 0.26, "PBE0-D3(BJ)": 0.22, "r²SCAN-D4": 0.18, "B2GP-PLYP-D3(BJ)": 0.3}, "agreement": "They agree on its sign, and span 0.12 eV (46% of ωB97M-V's).", "of_which_eV": {"zero-point": 0.06, "spin–orbit": 0.0}}, "anion's_vertical_detachment_energy": {"eV": {"ωB97M-V": 0.54, "PBE0-D3(BJ)": 0.47, "r²SCAN-D4": 0.43, "B2GP-PLYP-D3(BJ)": 0.56}, "agreement": "They agree on its sign, and span 0.13 eV (24% of ωB97M-V's).", "of_which_eV": {"spin–orbit": 0.0}}, "the_ion's_relaxation_from_the_neutral's_structure_in_ωB97M-V_eV": -0.11, "the_extra_electron's_orbital_in_the_relaxed_anion_in_ωB97M-V": {"percent_on": {"Hf 6s": 41, "Hf 5d": 40, "H 1s": 4, "beyond the free atoms' filled and partly filled shells": 11}, "rms_radius_Å": 2.4, "without_that_electron_it_is_a": "doublet"}}, "breaking": {"a_threshold_is": "The least energy that an electron has to bring, for two parts at rest in their lowest forms. An ion can appear later than that, since no barrier or rate of breaking is calculated, and attachment happens only at the molecule's resonances, which aren't calculated either. A negative threshold means that the step gives out energy. To break a bond into neutrals or an ion pair, an electron usually has to excite the molecule first, which can take several eV more than the energy given. Only the breaks that are listed were calculated, and another, such as one within a ligand or the loss of H2 or HX, may need less.", "breaks": [{"parts": [{"species": "Hf(NMe2)(OH)", "name": "(dimethylamido)(hydroxo)hafnium", "spins": {"Hf(NMe2)(OH)": "singlet", "Hf(NMe2)(OH)⁺": "doublet", "Hf(NMe2)(OH)⁻": "doublet"}, "in_ωB97M-V_eV": {"adiabatic ionisation energy": 6.17, "adiabatic electron affinity": 0.05}}, {"species": "NMe2", "name": "dimethylaminyl radical", "spins": {"NMe2": "doublet", "NMe2⁺": "singlet", "NMe2⁻": "singlet"}, "in_ωB97M-V_eV": {"adiabatic ionisation energy, to NMe2⁺ (rearranged)": 5.76, "adiabatic electron affinity": 0.47}, "notes": ["NMe2⁺ has 1 stretched or broken C–H bond (1.97 Å) and 1 new N–H contact at a bonding distance (1.02 Å).", "In the search's def2-SVP, the lowest form with the neutral's bonds is a triplet 3.2 eV higher, which may not be a minimum."]}], "thresholds": [{"bond dissociation energy at 0 K": "Hf(NMe2)2(OH) → Hf(NMe2)(OH) + NMe2", "eV": {"ωB97M-V": 3.63, "PBE0-D3(BJ)": 3.77, "r²SCAN-D4": 4.0, "B2GP-PLYP-D3(BJ)": 3.77}, "agreement": "They agree on its sign, and span 0.37 eV (10% of ωB97M-V's).", "of_which_eV": {"zero-point": -0.09, "spin–orbit": 0.02}}, {"dissociative ionisation": "e⁻ + Hf(NMe2)2(OH) → Hf(NMe2)(OH)⁺ + NMe2 + 2 e⁻", "eV": {"ωB97M-V": 9.8, "PBE0-D3(BJ)": 9.66, "r²SCAN-D4": 9.66, "B2GP-PLYP-D3(BJ)": 9.8}, "agreement": "They agree on its sign, and span 0.14 eV (1% of ωB97M-V's).", "of_which_eV": {"zero-point": -0.06, "spin–orbit": 0.0}, "dissociation_energy_of_Hf(NMe2)2(OH)⁺_into_these_in_ωB97M-V_eV": 4.25}, {"dissociative ionisation": "e⁻ + Hf(NMe2)2(OH) → Hf(NMe2)(OH) + NMe2⁺ (rearranged) + 2 e⁻", "eV": {"ωB97M-V": 9.39, "PBE0-D3(BJ)": 9.66, "r²SCAN-D4": 9.99, "B2GP-PLYP-D3(BJ)": 9.51}, "agreement": "They agree on its sign, and span 0.60 eV (6% of ωB97M-V's).", "of_which_eV": {"zero-point": 0.06, "spin–orbit": 0.02}, "dissociation_energy_of_Hf(NMe2)2(OH)⁺_into_these_in_ωB97M-V_eV": 3.84}, {"dissociative attachment": "e⁻ + Hf(NMe2)2(OH) → Hf(NMe2)(OH)⁻ + NMe2", "eV": {"ωB97M-V": 3.58, "PBE0-D3(BJ)": 3.53, "r²SCAN-D4": 3.56, "B2GP-PLYP-D3(BJ)": 3.71}, "agreement": "They agree on its sign, and span 0.18 eV (5% of ωB97M-V's).", "of_which_eV": {"zero-point": -0.15, "spin–orbit": -0.04}, "dissociation_energy_of_Hf(NMe2)2(OH)⁻_into_these_in_ωB97M-V_eV": 3.84}, {"dissociative attachment": "e⁻ + Hf(NMe2)2(OH) → Hf(NMe2)(OH) + NMe2⁻", "eV": {"ωB97M-V": 3.16, "PBE0-D3(BJ)": 3.37, "r²SCAN-D4": 3.6, "B2GP-PLYP-D3(BJ)": 3.31}, "agreement": "They agree on its sign, and span 0.44 eV (14% of ωB97M-V's).", "of_which_eV": {"zero-point": -0.16, "spin–orbit": 0.02}, "dissociation_energy_of_Hf(NMe2)2(OH)⁻_into_these_in_ωB97M-V_eV": 3.42}, {"ion pair": "e⁻ + Hf(NMe2)2(OH) → Hf(NMe2)(OH)⁺ + NMe2⁻ + e⁻", "eV": {"ωB97M-V": 9.33, "PBE0-D3(BJ)": 9.27, "r²SCAN-D4": 9.26, "B2GP-PLYP-D3(BJ)": 9.34}, "agreement": "They agree on its sign, and span 0.08 eV (1% of ωB97M-V's).", "of_which_eV": {"zero-point": -0.13, "spin–orbit": 0.0}}]}, {"parts": [{"species": "Hf(NMe2)2", "name": "bis(dimethylamido)hafnium", "spins": {"Hf(NMe2)2": "singlet", "Hf(NMe2)2⁺": "doublet", "Hf(NMe2)2⁻": "doublet"}, "in_ωB97M-V_eV": {"adiabatic ionisation energy": 5.87, "adiabatic electron affinity": -0.09}}, {"species": "OH", "name": "hydroxyl radical", "spins": {"OH": "doublet", "OH⁺": "triplet", "OH⁻": "singlet"}, "in_ωB97M-V_eV": {"adiabatic ionisation energy": 12.98, "adiabatic electron affinity": 1.7}}], "thresholds": [{"bond dissociation energy at 0 K": "Hf(NMe2)2(OH) → Hf(NMe2)2 + OH", "eV": {"ωB97M-V": 5.36, "PBE0-D3(BJ)": 5.44, "r²SCAN-D4": 5.72, "B2GP-PLYP-D3(BJ)": 5.44}, "agreement": "They agree on its sign, and span 0.36 eV (7% of ωB97M-V's).", "of_which_eV": {"zero-point": -0.1, "spin–orbit": 0.02}}, {"dissociative ionisation": "e⁻ + Hf(NMe2)2(OH) → Hf(NMe2)2⁺ + OH + 2 e⁻", "eV": {"ωB97M-V": 11.23, "PBE0-D3(BJ)": 11.05, "r²SCAN-D4": 11.16, "B2GP-PLYP-D3(BJ)": 11.16}, "agreement": "They agree on its sign, and span 0.18 eV (2% of ωB97M-V's).", "of_which_eV": {"zero-point": -0.08, "spin–orbit": 0.0}, "dissociation_energy_of_Hf(NMe2)2(OH)⁺_into_these_in_ωB97M-V_eV": 5.68}, {"dissociative ionisation": "e⁻ + Hf(NMe2)2(OH) → Hf(NMe2)2 + OH⁺ + 2 e⁻", "eV": {"ωB97M-V": 18.33, "PBE0-D3(BJ)": 18.39, "r²SCAN-D4": 18.71, "B2GP-PLYP-D3(BJ)": 18.37}, "agreement": "They agree on its sign, and span 0.38 eV (2% of ωB97M-V's).", "of_which_eV": {"zero-point": -0.14, "spin–orbit": 0.02}, "dissociation_energy_of_Hf(NMe2)2(OH)⁺_into_these_in_ωB97M-V_eV": 12.78}, {"dissociative attachment": "e⁻ + Hf(NMe2)2(OH) → Hf(NMe2)2⁻ + OH", "eV": {"ωB97M-V": 5.45, "PBE0-D3(BJ)": 5.35, "r²SCAN-D4": 5.47, "B2GP-PLYP-D3(BJ)": 5.5}, "agreement": "They agree on its sign, and span 0.15 eV (3% of ωB97M-V's).", "of_which_eV": {"zero-point": -0.16, "spin–orbit": -0.04}, "dissociation_energy_of_Hf(NMe2)2(OH)⁻_into_these_in_ωB97M-V_eV": 5.7}, {"dissociative attachment": "e⁻ + Hf(NMe2)2(OH) → Hf(NMe2)2 + OH⁻", "eV": {"ωB97M-V": 3.65, "PBE0-D3(BJ)": 3.86, "r²SCAN-D4": 4.11, "B2GP-PLYP-D3(BJ)": 3.7}, "agreement": "They agree on its sign, and span 0.46 eV (13% of ωB97M-V's).", "of_which_eV": {"zero-point": -0.1, "spin–orbit": 0.02}, "dissociation_energy_of_Hf(NMe2)2(OH)⁻_into_these_in_ωB97M-V_eV": 3.91}, {"ion pair": "e⁻ + Hf(NMe2)2(OH) → Hf(NMe2)2⁺ + OH⁻ + e⁻", "eV": {"ωB97M-V": 9.53, "PBE0-D3(BJ)": 9.47, "r²SCAN-D4": 9.55, "B2GP-PLYP-D3(BJ)": 9.42}, "agreement": "They agree on its sign, and span 0.13 eV (1% of ωB97M-V's).", "of_which_eV": {"zero-point": -0.07, "spin–orbit": 0.0}}]}], "notes": ["In ωB97M-V the lowest dissociative ionisation here is e⁻ + Hf(NMe2)2(OH) → Hf(NMe2)(OH) + NMe2⁺ (rearranged) + 2 e⁻, at 9.39 eV. Another is lower in r²SCAN-D4.", "Of the thresholds given, the lowest whose ion keeps its own bonds is e⁻ + Hf(NMe2)2(OH) → Hf(NMe2)(OH)⁺ + NMe2 + 2 e⁻, at 9.80 eV.", "In ωB97M-V the lowest dissociative attachment here is e⁻ + Hf(NMe2)2(OH) → Hf(NMe2)(OH) + NMe2⁻, at 3.16 eV. Another is lower in r²SCAN-D4."]}, "structures": [{"species": "Hf(NMe2)2(OH)", "spin": "doublet", "⟨S²⟩_in_ωB97M-V": 0.75, "in_ωB97X-D3(BJ)": {"parts": [{"part": "Hf", "count": 1, "Hirshfeld_charge_e": 0.56, "Hirshfeld_spin": 0.94}, {"part": "NMe2", "count": 2, "distances_Å": {"Hf–N": 2.034}, "Hirshfeld_charge_e": -0.16, "Hirshfeld_spin": 0.02}, {"part": "OH", "count": 1, "distances_Å": {"Hf–O": 1.946}, "Hirshfeld_charge_e": -0.23, "Hirshfeld_spin": 0.02}], "angles_degrees": {"N–Hf–N": [122], "N–Hf–O": [116, 123]}, "zero_point_energy_eV": 4.779, "atoms_Å": "Hf 0.000 0.000 0.000; C -1.627 -1.886 -1.852; N -1.562 -1.154 -0.604; C -2.755 -1.327 0.207; H -0.708 -1.737 -2.443; H -1.737 -2.976 -1.685; H -2.478 -1.557 -2.480; H -2.918 -2.390 0.472; H -3.662 -0.971 -0.319; H -2.669 -0.758 1.147; C 2.044 -0.270 -2.456; N 1.666 0.241 -1.156; C 2.694 1.095 -0.582; H 2.971 -0.875 -2.405; H 2.223 0.548 -3.182; H 1.253 -0.913 -2.872; H 3.649 0.554 -0.439; H 2.382 1.473 0.409; H 2.900 1.979 -1.218; O -0.213 0.860 1.733; H -0.011 1.394 2.498"}}, {"species": "Hf(NMe2)2(OH)⁺", "spin": "singlet", "spins_relaxed": ["singlet", "triplet"], "starts_relaxed": {"by the learned potential": 58, "by DFT": 4}, "in_ωB97X-D3(BJ)": {"parts": [{"part": "Hf", "count": 1, "Hirshfeld_charge_e": 1.04}, {"part": "NMe2", "count": 1, "distances_Å": {"Hf–N": 1.964}, "Hirshfeld_charge_e": 0.07}, {"part": "NMe2", "count": 1, "distances_Å": {"Hf–N": 1.983}, "Hirshfeld_charge_e": 0.03}, {"part": "OH", "count": 1, "distances_Å": {"Hf–O": 1.896}, "Hirshfeld_charge_e": -0.14}], "angles_degrees": {"N–Hf–N": [112], "N–Hf–O": [111, 115]}, "zero_point_energy_eV": 4.847, "atoms_Å": "Hf 0.000 0.000 0.000; C -1.459 -1.521 -1.830; N -1.723 -0.631 -0.700; C -3.134 -0.407 -0.415; H -0.364 -1.674 -1.962; H -1.902 -2.517 -1.667; H -1.838 -1.112 -2.782; H -3.640 -1.358 -0.182; H -3.638 0.051 -1.283; H -3.240 0.267 0.446; C 1.137 0.783 -2.887; N 1.178 0.703 -1.432; C 2.291 1.467 -0.855; H 2.055 0.358 -3.327; H 1.052 1.832 -3.216; H 0.274 0.231 -3.283; H 3.261 1.076 -1.203; H 2.288 1.398 0.251; H 2.225 2.537 -1.114; O -0.250 1.171 1.470; H -0.232 1.911 2.080"}}, {"species": "Hf(NMe2)2(OH)⁻", "spin": "singlet", "spins_relaxed": ["singlet", "triplet"], "starts_relaxed": {"by the learned potential": 58, "by DFT": 6}, "in_ωB97X-D3(BJ)": {"parts": [{"part": "Hf", "count": 1, "Hirshfeld_charge_e": 0.11}, {"part": "NMe2", "count": 2, "distances_Å": {"Hf–N": 2.076}, "Hirshfeld_charge_e": -0.37}, {"part": "OH", "count": 1, "distances_Å": {"Hf–O": 1.986}, "Hirshfeld_charge_e": -0.38}], "angles_degrees": {"N–Hf–N": [111], "N–Hf–O": [118, 123]}, "zero_point_energy_eV": 4.719, "atoms_Å": "Hf 0.000 0.000 0.000; C -1.636 -1.532 -2.011; N -1.366 -1.446 -0.596; C -2.132 -2.384 0.180; H -1.066 -0.758 -2.559; H -1.357 -2.524 -2.436; H -2.706 -1.360 -2.253; H -1.927 -3.439 -0.108; H -3.228 -2.226 0.070; H -1.887 -2.283 1.251; C 2.079 -1.116 -2.087; N 1.766 -0.127 -1.088; C 2.875 0.762 -0.834; H 2.961 -1.734 -1.807; H 2.308 -0.661 -3.077; H 1.233 -1.810 -2.229; H 3.778 0.217 -0.476; H 2.608 1.503 -0.061; H 3.175 1.332 -1.740; O 0.091 0.693 1.858; H -0.282 1.600 1.792"}}], "run_times": ["ωB97X-D3(BJ) relaxations of a neutral species, with its vibrations, and its single points in four functionals and with spin–orbit coupling, and its ions at that structure, its Hartree–Fock orbitals and its dipole in small fields, in PySCF, 3 runs (12 to 21 atoms): 1,062 to 1,857 s each on 8 vCPUs (AMD EPYC, Intel Xeon).", "search over the ions' shapes, conformers and spins, with the learned potential OrbMol-v2, 4 runs (9 to 21 atoms): 63 to 197 s each on 4 vCPUs (AMD EPYC).", "ωB97X-D3(BJ) relaxations of a cation, with its vibrations, and its single points in four functionals and with spin–orbit coupling, in PySCF, 3 runs (12 to 21 atoms): 705 to 2,022 s each on 8 vCPUs (AMD EPYC).", "ωB97X-D3(BJ) relaxations of an anion, with its vibrations, and its single points in four functionals and with spin–orbit coupling, in PySCF, 3 runs (12 to 21 atoms): 1,585 to 2,561 s each on 8 vCPUs (AMD EPYC).", "search over shapes, conformers and spins, with the learned potential OrbMol-v2 (12 atoms): 71 s on 4 vCPUs (AMD EPYC).", "ωB97X-D3(BJ) relaxations of a neutral species, with its vibrations, and its single points in four functionals and with spin–orbit coupling, and its ions at that structure, its Hartree–Fock orbitals and its dipole in small fields, in PySCF, 2 runs (2 to 9 atoms): 21 to 333 s each on 4 vCPUs (AMD EPYC).", "ωB97X-D3(BJ) relaxations of a cation, with its vibrations, and its single points in four functionals and with spin–orbit coupling, in PySCF, 2 runs (2 to 9 atoms): 16 to 185 s each on 4 vCPUs (AMD EPYC, Intel Xeon).", "ωB97X-D3(BJ) relaxations of an anion, with its vibrations, and its single points in four functionals and with spin–orbit coupling, in PySCF, 2 runs (2 to 9 atoms): 16 to 236 s each on 4 vCPUs (AMD EPYC)."]}